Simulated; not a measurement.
{"series": "Ions by the loss of OH from CoFₙ(OH), in the gas", "what_changes": "the number of F ligands, n", "about": "These values are gathered from the members' own records, and the series may have further members that aren't given here. A pair of members is compared in the methods that have both. The methods disagree on it if two put it in opposite orders, each by more than any stated margin, and it's otherwise too close to tell if one is within that margin. Signs are counted likewise. A percentage is null where the mean size is within the margin. Agreement between methods doesn't show that they're right.", "quantities": [{"quantity": "the threshold at 0 K of dissociative attachment, with the electron on what is lost, in eV", "methods_and_checks": ["A threshold is the least energy that an electron has to bring for the parts at rest, with no barrier or resonance calculated, and a negative one means that the step gives out energy. Single points in PySCF, in a triple-zeta basis with diffuse functions (quadruple zeta for CCSD(T)), on ωB97X-D3(BJ) structures, with a shared spin–orbit shift and, unless the value is vertical, zero-point energy. A member may never have been made. Each ion has the lowest form that any start reached. Other isomers weren't searched for, and may lie lower. Thresholds of attachment aren't checked against measurements."], "members": [{"member": "e⁻ + Co(OH) → Co + OH⁻", "note": "In ωB97M-V, Co(OH) is a mixture of spins (⟨S²⟩ is 2.29, against 2.00 for a pure triplet), and no energy is corrected for that.", "ωB97M-V": 2.05, "PBE0-D3(BJ)": 1.87, "r²SCAN-D4": 1.97, "B2GP-PLYP-D3(BJ)": 1.41, "CCSD(T)": 1.99}, {"member": "e⁻ + CoF(OH) → CoF + OH⁻", "note": "The methods disagree on the spin of CoF: the quintet is lower in B2GP-PLYP-D3(BJ), by up to 0.10 eV. The relaxed CoF is taken as the triplet in every method. In B2GP-PLYP-D3(BJ), CoF(OH) slid away from the electronic state that it started in. Its own record has more doubts.", "ωB97M-V": 2.51, "PBE0-D3(BJ)": 2.62, "r²SCAN-D4": 2.7, "B2GP-PLYP-D3(BJ)": 2.67, "CCSD(T)": 2.66}, {"member": "e⁻ + CoF2(OH) → CoF2 + OH⁻", "ωB97M-V": 0.3, "PBE0-D3(BJ)": 0.54, "r²SCAN-D4": 1.11, "B2GP-PLYP-D3(BJ)": 0.15, "CCSD(T)": 0.46}], "agreement": {"margin": 0.05, "all methods": {"on_each_member's_sign": {"agree": 3, "disagree": 0}, "on_each_pair's_order": {"agree": 3, "disagree": 0}}, "PBE0-D3(BJ) against ωB97M-V": {"on_each_member's_sign": {"agree": 3, "disagree": 0}, "on_each_pair's_order": {"agree": 3, "disagree": 0}, "mean_difference": 0.0567, "mean_absolute_difference_as_percent_of_the_mean_size": 10.9, "mean_absolute_difference_in_changes_between_members_as_percent_of_their_mean_size": 19.0}, "r²SCAN-D4 against ωB97M-V": {"on_each_member's_sign": {"agree": 3, "disagree": 0}, "on_each_pair's_order": {"agree": 3, "disagree": 0}, "mean_difference": 0.307, "mean_absolute_difference_as_percent_of_the_mean_size": 22.2, "mean_absolute_difference_in_changes_between_members_as_percent_of_their_mean_size": 40.3}, "B2GP-PLYP-D3(BJ) against ωB97M-V": {"on_each_member's_sign": {"agree": 3, "disagree": 0}, "on_each_pair's_order": {"agree": 3, "disagree": 0}, "mean_difference": -0.21, "mean_absolute_difference_as_percent_of_the_mean_size": 19.5, "mean_absolute_difference_in_changes_between_members_as_percent_of_their_mean_size": 36.2}, "CCSD(T) against ωB97M-V": {"on_each_member's_sign": {"agree": 3, "disagree": 0}, "on_each_pair's_order": {"agree": 3, "disagree": 0}, "mean_difference": 0.0833, "mean_absolute_difference_as_percent_of_the_mean_size": 7.6, "mean_absolute_difference_in_changes_between_members_as_percent_of_their_mean_size": 10.0}}}, {"quantity": "the threshold at 0 K of dissociative ionisation, in eV", "methods_and_checks": ["A threshold is the least energy that an electron has to bring for the parts at rest, with no barrier or resonance calculated, and a negative one means that the step gives out energy. Single points in PySCF, in a triple-zeta basis with diffuse functions (quadruple zeta for CCSD(T)), on ωB97X-D3(BJ) structures, with a shared spin–orbit shift and, unless the value is vertical, zero-point energy. A member may never have been made. Each ion has the lowest form that any start reached. Other isomers weren't searched for, and may lie lower. The check that follows covers only the members that are marked as within it. On 16 measured thresholds of dissociative ionisation (of halomethanes, three hydrides and three carbonyls), ωB97M-V is off by a mean of 0.25 eV (2.1%), which passes the limit of 3% that was set beforehand, as do its trends."], "members": [{"member": "e⁻ + Co(OH) → Co⁺ + OH + 2 e⁻", "note": "In ωB97M-V, Co(OH) is a mixture of spins (⟨S²⟩ is 2.29, against 2.00 for a pure triplet), and no energy is corrected for that.", "ωB97M-V": 11.01, "PBE0-D3(BJ)": 11.07, "r²SCAN-D4": 11.57, "B2GP-PLYP-D3(BJ)": 10.57, "CCSD(T)": 11.17}, {"member": "e⁻ + CoF(OH) → CoF⁺ + OH + 2 e⁻", "note": "In B2GP-PLYP-D3(BJ), CoF(OH) slid away from the electronic state that it started in.", "ωB97M-V": 12.92, "PBE0-D3(BJ)": 12.82, "r²SCAN-D4": 13.1, "B2GP-PLYP-D3(BJ)": 12.88, "CCSD(T)": 13.0}, {"member": "e⁻ + CoF2(OH) → CoF2⁺ + OH + 2 e⁻", "ωB97M-V": 13.26, "PBE0-D3(BJ)": 13.14, "r²SCAN-D4": 13.24, "B2GP-PLYP-D3(BJ)": 13.23, "CCSD(T)": 13.4}], "agreement": {"margin": 0.05, "all methods": {"on_each_member's_sign": {"agree": 3, "disagree": 0}, "on_each_pair's_order": {"agree": 3, "disagree": 0}}, "PBE0-D3(BJ) against ωB97M-V": {"on_each_member's_sign": {"agree": 3, "disagree": 0}, "on_each_pair's_order": {"agree": 3, "disagree": 0}, "mean_difference": -0.0533, "mean_absolute_difference_as_percent_of_the_mean_size": 0.8, "mean_absolute_difference_in_changes_between_members_as_percent_of_their_mean_size": 8.0}, "r²SCAN-D4 against ωB97M-V": {"on_each_member's_sign": {"agree": 3, "disagree": 0}, "on_each_pair's_order": {"agree": 3, "disagree": 0}, "mean_difference": 0.24, "mean_absolute_difference_as_percent_of_the_mean_size": 2.0, "mean_absolute_difference_in_changes_between_members_as_percent_of_their_mean_size": 25.8}, "B2GP-PLYP-D3(BJ) against ωB97M-V": {"on_each_member's_sign": {"agree": 3, "disagree": 0}, "on_each_pair's_order": {"agree": 3, "disagree": 0}, "mean_difference": -0.17, "mean_absolute_difference_as_percent_of_the_mean_size": 1.4, "mean_absolute_difference_in_changes_between_members_as_percent_of_their_mean_size": 18.2}, "CCSD(T) against ωB97M-V": {"on_each_member's_sign": {"agree": 3, "disagree": 0}, "on_each_pair's_order": {"agree": 3, "disagree": 0}, "mean_difference": 0.127, "mean_absolute_difference_as_percent_of_the_mean_size": 1.0, "mean_absolute_difference_in_changes_between_members_as_percent_of_their_mean_size": 3.6}}}, {"quantity": "the threshold at 0 K of dissociative attachment, with the electron on what remains, in eV", "methods_and_checks": ["A threshold is the least energy that an electron has to bring for the parts at rest, with no barrier or resonance calculated, and a negative one means that the step gives out energy. Single points in PySCF, in a triple-zeta basis with diffuse functions (quadruple zeta for CCSD(T)), on ωB97X-D3(BJ) structures, with a shared spin–orbit shift and, unless the value is vertical, zero-point energy. A member may never have been made. Each ion has the lowest form that any start reached. Other isomers weren't searched for, and may lie lower. Thresholds of attachment aren't checked against measurements."], "members": [{"member": "e⁻ + Co(OH) → Co⁻ + OH", "note": "In ωB97M-V, Co(OH) is a mixture of spins (⟨S²⟩ is 2.29, against 2.00 for a pure triplet), and no energy is corrected for that.", "ωB97M-V": 2.76, "PBE0-D3(BJ)": 2.58, "r²SCAN-D4": 2.68, "B2GP-PLYP-D3(BJ)": 2.28, "CCSD(T)": 2.71}, {"member": "e⁻ + CoF(OH) → CoF⁻ + OH", "note": "In B2GP-PLYP-D3(BJ), CoF(OH) slid away from the electronic state that it started in.", "ωB97M-V": 2.8, "PBE0-D3(BJ)": 2.71, "r²SCAN-D4": 2.78, "B2GP-PLYP-D3(BJ)": 2.83, "CCSD(T)": 2.84}, {"member": "e⁻ + CoF2(OH) → CoF2⁻ + OH", "note": "In the reference determinant of CCSD(T), CoF2⁻ is a mixture of spins (⟨S²⟩ is 2.35, against 2.00 for a pure triplet), which makes CCSD(T) and B2GP-PLYP-D3(BJ) less sure.", "ωB97M-V": 0.06, "PBE0-D3(BJ)": 0.29, "r²SCAN-D4": 0.62, "B2GP-PLYP-D3(BJ)": 0.22, "CCSD(T)": 0.35}], "agreement": {"margin": 0.05, "all methods": {"on_each_member's_sign": {"agree": 3, "disagree": 0}, "on_each_pair's_order": {"agree": 2, "disagree": 0, "too_close_to_tell": 1}}, "PBE0-D3(BJ) against ωB97M-V": {"on_each_member's_sign": {"agree": 3, "disagree": 0}, "on_each_pair's_order": {"agree": 2, "disagree": 0, "too_close_to_tell": 1}, "mean_difference": -0.0133, "mean_absolute_difference_as_percent_of_the_mean_size": 8.9, "mean_absolute_difference_in_changes_between_members_as_percent_of_their_mean_size": 15.0}, "r²SCAN-D4 against ωB97M-V": {"on_each_member's_sign": {"agree": 3, "disagree": 0}, "on_each_pair's_order": {"agree": 2, "disagree": 0, "too_close_to_tell": 1}, "mean_difference": 0.153, "mean_absolute_difference_as_percent_of_the_mean_size": 11.7, "mean_absolute_difference_in_changes_between_members_as_percent_of_their_mean_size": 23.4}, "B2GP-PLYP-D3(BJ) against ωB97M-V": {"on_each_member's_sign": {"agree": 3, "disagree": 0}, "on_each_pair's_order": {"agree": 2, "disagree": 0, "too_close_to_tell": 1}, "mean_difference": -0.0967, "mean_absolute_difference_as_percent_of_the_mean_size": 11.9, "mean_absolute_difference_in_changes_between_members_as_percent_of_their_mean_size": 23.4}, "CCSD(T) against ωB97M-V": {"on_each_member's_sign": {"agree": 3, "disagree": 0}, "on_each_pair's_order": {"agree": 2, "disagree": 0, "too_close_to_tell": 1}, "mean_difference": 0.0933, "mean_absolute_difference_as_percent_of_the_mean_size": 6.8, "mean_absolute_difference_in_changes_between_members_as_percent_of_their_mean_size": 12.4}}}]}